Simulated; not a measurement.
{"property": "XPS core-level shifts at a defect", "host": "α-Al₂O₃", "formula": "Al2O3", "space_group": "R-3c", "defect": "C on a site of O next to an interstitial H", "symbol": "C_O–H_i(-1)", "charge": -1, "series": ["Core-level shifts of C in α-Al₂O₃", "Core-level shifts of the host's atoms around a guest on a site of O next to an interstitial H in α-Al₂O₃"], "method": "Every value is calculated by DFT, and not measured, in the plane-wave PAW program VASP 6.6.1. The cell has 190 sites, on a lattice from r²SCAN in our DFT code, with one mean-value k-point, a cutoff of 410 eV and the PAW files Al_GW, C, H and O. The start is the lowest state of this charge in an earlier search of many sites, shapes and spins, in r²SCAN and HSE06. Its relaxation is in the meta-GGA r²SCAN, as a closed shell. That state's bonds, charges and core levels are used to choose at most three atoms, within 5.5 Å of the defect. On that structure, r²SCAN, the screened hybrid HSE06 and the GGA PBEsol give each one's binding energy as the difference of two total energies (ΔSCF), without and with a whole core hole. Its electron leaves the cell, the valence electrons relax, and the atoms and the other core electrons are held. The hole has no spin, and there is no spin–orbit coupling. Such an energy holds a constant of the PAW file, so only its shift is given, from a reference in the same supercell. Our own code aligns each cell with the perfect one by its far atoms' core levels, and takes out the potential of a charged defect's images, as Kumagai and Oba's point charges (Phys. Rev. B 89, 195205) in the crystal's calculated static permittivity. Bader charges are from critic2, with the smooth valence density summed in the whole density's basins, so they can differ from all-electron ones. The warm-ups start from neutral atoms' density, which in a charged cell draws a harmless warning from VASP's mixer (BRMIX).", "definitions": "A positive shift is to a higher binding energy. It's that between two peaks of one sample, with one Fermi level, in the limit of few defects. A defect that moves the Fermi level also moves all the peaks together, which isn't counted. A charged defect's own potential is counted, with no screening by free carriers or by a nearby defect of the other sign. The initial-state part is from the Kohn–Sham core level in the ground state, and the screening part is the rest, which is negative where the electrons screen the hole better than at the reference. The final state is the one that an SCF with a closed shell reached, and there are no satellites, widths or intensities. Few atoms lie beside a dilute defect, so a shift doesn't show that its peak could be seen. A small v is a vacancy.", "lab_check": "This method missed its lab check, whose mark was a mean miss of 25%. On 36 shifts of a host's atom with one or two known bonds changed, r²SCAN's mean miss was 0.63 eV, or 56% of the measured shifts' mean size (59% in HSE06 and 52% in PBEsol). Of the 34 that were measured at 0.3 eV or more, it gave 33 the right sign and 1 almost no shift, but it gave the smaller shift of Si–H in silicon the wrong sign. All are lines of O, C, Si, Ge or As, so no metal's line was checked, and none was measured at a lone defect in a bulk crystal. They are of the same bond at a surface, at an interface or in a film, where its strain, screening and charge differ. Our shift was too large in 13 of the 14 where our defect was charged (mostly O–H), and too small in 15 of the 22 where it was neutral. On 6 shifts between two forms of a guest, mostly in heavily doped or implanted samples, r²SCAN's mean miss was 2.55 eV (89%), with every sign right. Most of that miss is from two shifts in SiO₂ between forms of opposite charge, which it made about 2.5 times too large.", "known_error": "In our tests in r²SCAN, a cell about twice as large moved 35 shifts at 16 charged defects by a mean 0.02 eV (1.5% of their mean size) and at most 0.08, and 12 shifts at 6 neutral ones by a mean 0.04 eV (6%) and at most 0.15, at a deep defect in silicon. A cutoff of 600 eV with harder PAW files for the light elements moved 20 shifts by a mean 0.01 eV (0.7%). Like atoms' core levels in the perfect cells differ by up to 0.04 eV, and mostly by under 0.01, so a shift of under 0.1 eV means little. Searching 61 defects again, with three times the random moves, found a lower state at 7 of their 183 stable charges (4%).", "notes": ["H has no core level.", "In our tests on a few gas molecules, the frozen core of this PAW file for Al put two Al 2p shifts a mean 0.15 eV (12%) off all-electron ΔSCF's in PySCF."], "lines": [{"line": "C 1s", "atom": "C1", "which": "the defect's own C", "neighbours_in_r²SCAN": "1 H at 1.08 Å and 4 Al at 1.88 to 1.97 Å", "Bader_charge_in_r²SCAN_e": -2.1, "against": "the line of C_Al(+1) in the same crystal", "note": "With the hole in the reference the lowest empty level lies only 0.16 eV in r²SCAN and 0.14 eV in PBEsol above the highest filled one, at this k-point. So some charge may have fallen towards that hole, or another final state may lie close by, and this shift is less sure.", "shift_eV": {"r²SCAN": -11.96, "HSE06": -12.27, "PBEsol": -11.14}, "agreement_between_methods": "The three methods agree on the sign. They span 1.13 eV, or 10% of their mean size.", "parts_in_r²SCAN_eV": {"initial_state": -11.66, "screening": -0.3}, "alignment_and_images_included_in_r²SCAN_eV": -0.62, "reference_sites_in_r²SCAN": [{"neighbours": "3 O at 1.30 Å", "Bader_charge_e": 2.31}]}, {"line": "Al 2p", "atom": "Al3", "which": "the Al whose bonds the defect changes most, or one of several such, which is on or near a site of its own, 1.9 Å from the nearest part of the defect", "neighbours_in_r²SCAN": "5 O at 1.87 to 2.09 Å and 1 C at 1.88 Å", "Bader_charge_in_r²SCAN_e": 2.46, "against": "the line of Al in the perfect crystal", "shift_eV": {"r²SCAN": -1.58, "HSE06": -1.57, "PBEsol": -1.5}, "agreement_between_methods": "The three methods agree on the sign. They span 0.08 eV, or 5% of their mean size.", "parts_in_r²SCAN_eV": {"initial_state": -1.39, "screening": -0.19}, "alignment_and_images_included_in_r²SCAN_eV": -0.32, "reference_sites_in_r²SCAN": [{"neighbours": "6 O at 1.86 to 1.97 Å", "Bader_charge_e": 2.51}]}, {"line": "O 1s", "atom": "O13", "which": "of the O at and around the defect, the one with the largest initial-state shift, which is on or near a site of its own, 2.6 Å from the nearest part of the defect", "neighbours_in_r²SCAN": "4 Al at 1.80 to 2.08 Å", "Bader_charge_in_r²SCAN_e": -1.68, "against": "the line of O in the perfect crystal", "shift_eV": {"r²SCAN": -0.87, "HSE06": -0.88, "PBEsol": -0.85}, "agreement_between_methods": "The three methods agree on the sign. They span 0.03 eV, or 3% of their mean size.", "parts_in_r²SCAN_eV": {"initial_state": -0.79, "screening": -0.08}, "alignment_and_images_included_in_r²SCAN_eV": -0.32, "reference_sites_in_r²SCAN": [{"neighbours": "4 Al at 1.86 to 1.97 Å", "Bader_charge_e": -1.67}]}], "structure_in_r²SCAN": {"shape": "One C lies on a 4-fold site of O, with 1 H at 1.08 Å and 4 Al at 1.88 to 1.97 Å. One H lies between the sites, with 1 C at 1.08 Å, 2 Al at 1.89 to 2.02 Å and 3 O at 1.94 to 2.26 Å. Those two atoms are 1.08 Å apart.", "largest_force_eV_per_Å": 0.03, "triplet_above_the_closed_shell_at_this_structure_and_k_point_eV": 5.79, "nearest_and_most_shifted_atoms": {"columns": "atom, x, y and z (Å from the defect's middle), Bader charge (e), and initial-state shift (eV; Al 2p, C 1s and O 1s) from its own site in the perfect crystal, or for one of the defect's own atoms from its reference", "rows": ["C1 -0.275 0.297 -0.358 -2.10 -11.66", "H2 0.276 -0.297 0.359 -0.14 –", "Al3 -1.978 0.213 0.429 +2.46 -1.39", "Al4 0.439 -1.182 -1.306 +2.48 -1.13", "O5 1.410 0.249 1.837 -1.68 -0.52", "Al6 0.491 1.523 -1.675 +2.49 -1.06", "Al7 0.383 1.635 0.928 +2.48 -1.02", "O8 2.142 -1.278 -0.412 -1.68 -0.49", "O9 -1.231 -1.073 1.848 -1.68 -0.59", "Al10 0.447 -1.140 2.637 +2.51 -0.30", "O11 -0.486 -2.579 -0.416 -1.68 -0.50", "Al12 2.823 0.241 0.448 +2.51 -0.36", "O13 1.995 1.642 -0.382 -1.68 -0.79", "O14 -0.275 2.949 -0.378 -1.68 -0.74", "O15 -1.228 1.527 1.867 -1.68 -0.77", "O16 1.224 0.092 -2.650 -1.68 -0.68"]}, "references": {"C_Al(+1)": "One C lies 0.86 Å from a 6-fold site of Al, with 3 O at 1.30 Å."}, "primitive_cell_Å": ["-4.7596 0.0000 0.0000", "2.3798 -4.1219 0.0000", "-2.3798 1.3740 4.3321"], "supercell_matrix": [[-2, -3, -1], [0, 2, -1], [3, 0, -1]], "nearest_image_Å": 12.7}, "run_times": ["r²SCAN relaxation in VASP, with core levels and a triplet's single point, 2 runs (190 to 191 atoms): 511 to 694 s each on 16 vCPUs (AMD EPYC).", "r²SCAN relaxation of the perfect cell in VASP, with core levels and Bader charges (190 atoms): 284 s on 16 vCPUs (AMD EPYC).", "r²SCAN single point in VASP, and its Bader charges in critic2, 3 runs (190 to 191 atoms): 210 to 226 s each on 16 vCPUs (AMD EPYC).", "r²SCAN single points without a core hole and with each, in VASP, from a semilocal warm-up, 4 runs (190 to 191 atoms): 305 to 728 s each on 16 vCPUs (AMD EPYC).", "HSE06 single point without a core hole, in VASP, from a semilocal warm-up, 3 runs (190 to 191 atoms): 915 to 1,161 s each on 16 vCPUs (AMD EPYC).", "HSE06 single point with a core hole, in VASP, from a semilocal warm-up, 6 runs (190 to 191 atoms): 896 to 1,529 s each on 16 vCPUs (AMD EPYC, Intel Xeon).", "PBEsol single points without a core hole and with each, in VASP, from a semilocal warm-up, 4 runs (190 to 191 atoms): 150 to 351 s each on 16 vCPUs (AMD EPYC, Intel Xeon).", "PBEsol single point without a core hole, in VASP, from a semilocal warm-up (190 atoms): 63 s on 16 vCPUs (Intel Xeon)."]}